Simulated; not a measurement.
{"material": "amorphous SiO₂/largely crystalline HfO₂ with an oxide layer of 75% Ga and 25% Eu", "family": "dipole layers between amorphous silica and largely crystalline hafnia", "design": {"dopant": "Eu", "codopant": "Ga", "share": 75}, "added_cations_1e14_per_cm2": {"Eu": 1.81, "Ga": 5.44}, "method": "Learned potentials made this structure. NEP89 quenched the two films, and PET-MAD relaxed them, and then, with every mass set to 25 u, melted the middle of the stack at 5000 K, held it at 3200 K for 4.5 ps, cooled it to 1400 K in 9 ps and then to 100 K, and relaxed it. r²SCAN in VASP at 420 eV (PAW, Γ point, dipole correction) then relaxed it for up to 12 steps, towards 0.12 eV/Å. Atoms tagged 0 stayed where the potentials put them, and those tagged 2 moved as one body. A threshold shift is the vacuum step of a blank, which is the same stack with a layer of HfO₂, less this stack's. The learned potential is poor for open 4f shells, so it melted Y in place of Eu, and only the DFT relaxation tells the two apart. There Eu is trivalent, with its 4f electrons held in the core, so their levels are left out of the gap. Our DFT code has no PAW file of Eu, Gd or Yb with 4f in the core, so VASP calculated these cells. The undoped ones are our DFT code's.", "check_against_measurements": "This method missed its check: for six elements, differences between mean shifts were 0.32 V off, where 0.25 was allowed and predicting no change gives 0.44. That supports a large change's direction, and not its size. The other quantities are unchecked. No measured shift was compared for Eu. No measured shift was compared for Ga.", "limits": "There is no silicon channel, gate metal or fixed charge, and the layer was put at the interface by hand. The potentials have no explicit long-range electrostatics. PET-MAD's energies favour large dipoles more than r²SCAN's do, so it probably exaggerates differences between layers. The slab's free faces can set its gap. The melt's height is fixed by an assumed volume for each oxide, which the added thickness mostly repeats.", "note": "This is one small glass. Its step scatters from glass to glass by 0.6 to 1.2 V, depending on the layer, so only the mean of many is a prediction. A state's shares are of its weight inside VASP's PAW spheres, and another division would give other shares.", "zero_of_the_shifts": "The blank only adds HfO₂ to HfO₂, which should shift nothing, yet its vacuum step lies 0.26 ± 0.05 V from that of the stack with no layer, for an unknown cause. So the zero of these shifts is unsure by about that much, and those from the blank were mostly more negative than the measured ones. This layer's mean shift is negative from the blank and positive from the stack with no layer, so the calculation doesn't show which way it moves a threshold.", "threshold_shift_of_all_cells_V": {"mean": -0.096, "standard_error": 0.076, "cells": 128, "mean_from_the_stack_with_no_layer": 0.169}, "r2SCAN": {"vacuum_step_hafnia_less_silica_eV": -1.958, "slab_gap_eV": 3.993, "highest_filled_state_shares": {"O": 0.96, "Si": 0.01, "Hf": 0.0, "Ga": 0.02, "Eu": 0.02}, "lowest_empty_state_shares": {"O": 0.29, "Si": 0.0, "Hf": 0.5, "Ga": 0.17, "Eu": 0.04}, "threshold_shift_V": 0.318, "largest_force_left_eV_per_angstrom": 0.234, "dopants": {"Eu": {"effective_coordination_number": 5.17, "oxygen_bond_angstrom": 2.273, "share_of_its_oxygens_on_Si": 0.2, "share_of_its_oxygens_on_Hf": 0.6}, "Ga": {"effective_coordination_number": 3.88, "oxygen_bond_angstrom": 1.85, "share_of_its_oxygens_on_Si": 0.33, "share_of_its_oxygens_on_Hf": 0.67}}, "Si_O_Si_bridges": 41, "oxygens_on_one_Si": 14, "O_O_bonds": 0}, "HSE06_on_that_structure": {"slab_gap_eV": 5.224}, "structure_from_the_learned_potentials": {"cell_angstrom": [10.5, 10.5, 29.0], "elements": "O O Si O Si O Si O O O O Si O Si O O Si O O O O O O Si O O O O Si O O O Si Si Si O O Si O O Si O Si O O Si Si O O Si O Si Si O Si Si O O O O O O O O O O O Si O O Si Si O O Hf Hf O O O Hf Hf O O O O Hf Hf O Hf O Hf Hf O O O O O O O Hf Hf O O O O O O O O O Hf Hf O O O Hf Hf O O Hf O Hf O O O O Hf O Hf Hf O Hf Hf O O O O O Hf O Hf O O O O O O Ga Ga O Ga Eu O O Ga O Eu O O O O Ga Ga O", "tags": "00001100111011010101000000110000100001011011001110101111010001100100101011122122111212212221211121221111211112211212122221222111222112221212122111111111111111111111", "positions_angstrom": [[2.664, 7.051, 7.592], [5.564, 3.476, 8.063], [6.219, 0.589, 7.093], [2.446, 10.055, 9.003], [0.711, 4.363, 14.527], [5.465, 0.698, 10.315], [6.163, 3.412, 6.562], [1.375, 8.033, 5.559], [7.892, 7.096, 19.656], [6.778, 6.758, 10.263], [9.735, 8.444, 11.736], [8.824, 4.387, 7.381], [5.558, 5.265, 12.07], [5.446, 2.104, 11.211], [7.292, 1.156, 8.205], [0.468, 5.822, 11.499], [5.41, 6.345, 6.069], [4.2, 6.829, 10.05], [6.736, 7.254, 5.76], [0.086, 10.292, 10.105], [0.376, 8.959, 7.81], [8.032, 5.595, 8.06], [9.531, 3.603, 8.621], [0.558, 3.048, 8.643], [3.46, 4.846, 8.641], [6.916, 9.828, 6.358], [5.077, 2.25, 12.728], [7.18, 2.148, 10.861], [0.179, 8.973, 6.212], [4.008, 6.889, 5.375], [3.392, 2.081, 8.663], [5.607, 4.732, 5.745], [0.302, 4.171, 11.541], [7.649, 8.38, 6.551], [3.836, 6.4, 8.519], [9.908, 4.815, 6.24], [5.872, 1.86, 6.096], [9.42, 9.978, 11.199], [5.21, 6.528, 7.668], [1.216, 7.945, 10.103], [10.201, 0.585, 16.75], [7.77, 8.082, 8.161], [5.416, 6.594, 11.166], [9.364, 6.812, 9.777], [9.162, 8.438, 5.913], [3.307, 0.58, 8.041], [7.909, 6.8, 9.123], [9.343, 0.609, 12.329], [9.266, 3.75, 11.627], [0.934, 4.253, 6.134], [0.952, 3.766, 13.015], [4.21, 3.451, 8.927], [7.051, 0.805, 9.818], [6.578, 8.311, 14.451], [1.044, 9.314, 9.237], [5.14, 7.827, 13.9], [0.987, 2.714, 5.513], [4.68, 3.294, 10.448], [1.383, 4.032, 7.664], [1.86, 5.415, 5.501], [4.829, 0.07, 7.789], [0.983, 3.364, 10.226], [8.0, 10.116, 10.339], [2.594, 0.757, 6.586], [7.766, 3.491, 6.581], [2.196, 3.637, 19.758], [0.278, 0.039, 5.706], [2.464, 6.873, 5.972], [5.174, 7.774, 12.285], [0.528, 1.597, 7.894], [10.459, 7.229, 10.859], [1.073, 1.298, 6.365], [10.407, 1.734, 17.93], [1.826, 5.532, 14.748], [8.883, 5.27, 19.545], [2.539, 8.701, 23.204], [1.069, 8.704, 21.811], [6.91, 0.299, 16.131], [9.04, 8.712, 21.604], [2.541, 1.699, 23.204], [8.983, 8.836, 19.321], [10.215, 10.354, 20.001], [2.567, 7.218, 19.487], [1.394, 10.452, 23.625], [1.062, 10.207, 16.363], [2.54, 5.197, 23.202], [10.457, 3.45, 22.088], [7.414, 1.984, 18.405], [7.794, 5.202, 23.188], [3.838, 6.949, 23.574], [5.203, 6.951, 22.098], [3.458, 1.82, 19.433], [3.837, 10.45, 23.579], [4.788, 3.589, 19.806], [9.95, 3.419, 19.869], [4.37, 9.269, 17.617], [9.04, 1.701, 21.606], [4.836, 1.57, 17.959], [1.072, 5.199, 21.805], [5.201, 10.451, 22.101], [3.536, 5.281, 19.506], [2.004, 5.348, 17.8], [5.039, 10.443, 19.966], [2.221, 7.772, 16.29], [3.786, 8.705, 21.618], [5.038, 6.944, 19.928], [10.35, 6.704, 19.979], [9.71, 4.874, 14.802], [4.647, 5.625, 17.717], [6.316, 8.702, 21.805], [5.204, 3.45, 22.098], [0.9, 3.546, 18.148], [7.115, 4.915, 18.717], [6.318, 1.699, 21.812], [7.287, 3.654, 16.02], [10.459, 6.951, 22.087], [3.595, 9.018, 19.522], [9.091, 6.954, 23.556], [6.647, 10.449, 23.623], [7.793, 8.702, 23.19], [9.044, 5.203, 21.603], [6.369, 6.784, 18.352], [1.393, 3.451, 23.625], [9.089, 10.454, 23.567], [3.79, 1.698, 21.618], [2.503, 2.4, 17.687], [3.23, 9.708, 16.006], [9.518, 1.302, 15.5], [7.795, 1.7, 23.194], [10.455, 10.454, 22.091], [3.838, 3.446, 23.574], [6.32, 0.205, 18.214], [9.021, 1.452, 19.504], [6.318, 5.202, 21.804], [6.648, 3.454, 23.619], [1.396, 6.948, 23.62], [4.013, 8.844, 14.464], [9.088, 3.453, 23.559], [7.769, 8.737, 15.905], [3.79, 5.197, 21.618], [3.296, 5.896, 15.944], [1.072, 1.702, 21.809], [6.649, 6.953, 23.618], [7.695, 10.358, 19.735], [4.129, 3.911, 15.667], [7.588, 6.615, 16.553], [3.398, 0.976, 15.286], [7.783, 1.834, 15.382], [1.057, 6.815, 18.565], [9.522, 8.434, 15.128], [2.87, 2.549, 15.867], [5.685, 4.019, 13.779], [7.509, 2.566, 13.727], [9.765, 4.886, 17.715], [8.578, 5.059, 16.2], [4.767, 6.372, 14.647], [5.815, 3.49, 17.671], [10.355, 7.931, 17.828], [9.134, 10.091, 17.499], [2.458, 0.064, 19.423], [1.146, 3.297, 15.738], [0.468, 8.377, 16.143], [8.541, 2.242, 12.266], [6.999, 8.7, 17.88]]}, "structure_after_r2SCAN": {"cell_angstrom": [10.5, 10.5, 29.0], "elements": "O O Si O Si O Si O O O O Si O Si O O Si O O O O O O Si O O O O Si O O O Si Si Si O O Si O O Si O Si O O Si Si O O Si O Si Si O Si Si O O O O O O O O O O O Si O O Si Si O O Hf Hf O O O Hf Hf O O O O Hf Hf O Hf O Hf Hf O O O O O O O Hf Hf O O O O O O O O O Hf Hf O O O Hf Hf O O Hf O Hf O O O O Hf O Hf Hf O Hf Hf O O O O O Hf O Hf O O O O O O Ga Ga O Ga Eu O O Ga O Eu O O O O Ga Ga O", "tags": "00001100111011010101000000110000100001011011001110101111010001100100101011122122111212212221211121221111211112211212122221222111222112221212122111111111111111111111", "positions_angstrom": [[2.664, 7.051, 7.592], [5.564, 3.476, 8.063], [6.219, 0.589, 7.093], [2.446, 10.055, 9.003], [1.184, 4.642, 14.34], [5.51, 0.728, 10.342], [6.163, 3.412, 6.562], [1.375, 8.033, 5.559], [8.419, 7.429, 19.398], [6.841, 6.769, 10.222], [9.741, 8.409, 11.693], [8.824, 4.387, 7.381], [5.535, 5.38, 11.982], [5.526, 2.152, 11.198], [7.292, 1.156, 8.205], [0.571, 5.846, 11.45], [5.41, 6.345, 6.069], [4.216, 6.907, 10.021], [6.736, 7.254, 5.76], [0.083, 10.285, 10.084], [0.376, 8.959, 7.81], [8.032, 5.595, 8.06], [9.531, 3.603, 8.621], [0.558, 3.048, 8.643], [3.46, 4.846, 8.641], [6.916, 9.828, 6.358], [5.248, 2.337, 12.726], [7.268, 2.182, 10.792], [0.179, 8.973, 6.212], [4.008, 6.889, 5.375], [3.392, 2.081, 8.663], [5.607, 4.732, 5.745], [0.485, 4.2, 11.504], [7.649, 8.38, 6.551], [3.836, 6.4, 8.519], [9.908, 4.815, 6.24], [5.872, 1.86, 6.096], [9.431, 9.941, 11.175], [5.21, 6.528, 7.668], [1.261, 7.96, 10.089], [10.684, 0.898, 16.539], [7.77, 8.082, 8.161], [5.467, 6.703, 11.086], [9.434, 6.794, 9.724], [9.162, 8.438, 5.913], [3.307, 0.58, 8.041], [7.966, 6.804, 9.1], [9.389, 0.567, 12.315], [9.459, 3.77, 11.68], [0.934, 4.253, 6.134], [1.316, 3.874, 12.898], [4.21, 3.451, 8.927], [7.079, 0.803, 9.808], [6.97, 8.635, 14.209], [1.052, 9.317, 9.223], [5.514, 8.114, 13.742], [0.987, 2.714, 5.513], [4.705, 3.304, 10.443], [1.383, 4.032, 7.664], [1.86, 5.415, 5.501], [4.829, 0.07, 7.789], [1.068, 3.352, 10.188], [8.006, 10.105, 10.338], [2.594, 0.757, 6.586], [7.766, 3.491, 6.581], [2.699, 3.972, 19.553], [0.278, 0.039, 5.706], [2.464, 6.873, 5.972], [5.42, 7.959, 12.143], [0.528, 1.597, 7.894], [10.51, 7.224, 10.82], [1.073, 1.298, 6.365], [10.9, 2.068, 17.693], [2.362, 5.76, 14.479], [9.401, 5.618, 19.312], [3.077, 9.022, 22.956], [1.607, 9.025, 21.562], [7.379, 0.561, 15.962], [9.577, 9.033, 21.355], [3.079, 2.02, 22.955], [9.519, 9.155, 19.108], [10.744, 10.681, 19.767], [3.08, 7.532, 19.254], [1.931, 10.773, 23.376], [1.525, 10.494, 16.16], [3.078, 5.518, 22.953], [10.995, 3.771, 21.84], [7.925, 2.267, 18.183], [8.332, 5.524, 22.94], [4.376, 7.271, 23.326], [5.741, 7.273, 21.85], [3.947, 2.136, 19.221], [4.375, 10.771, 23.331], [5.287, 3.906, 19.597], [10.466, 3.745, 19.632], [4.809, 9.503, 17.391], [9.578, 2.023, 21.358], [5.325, 1.832, 17.785], [1.61, 5.521, 21.557], [5.739, 10.772, 21.853], [4.029, 5.598, 19.294], [2.495, 5.653, 17.591], [5.582, 10.691, 19.748], [2.618, 8.033, 16.112], [4.324, 9.026, 21.37], [5.559, 7.271, 19.71], [10.882, 7.042, 19.744], [10.228, 5.267, 14.598], [5.126, 5.954, 17.518], [6.853, 9.024, 21.557], [5.742, 3.772, 21.85], [1.384, 3.871, 17.953], [7.636, 5.25, 18.505], [6.855, 2.021, 21.563], [7.847, 3.937, 15.822], [10.996, 7.273, 21.839], [4.113, 9.32, 19.304], [9.628, 7.276, 23.308], [7.185, 10.77, 23.375], [8.33, 9.024, 22.942], [9.581, 5.524, 21.355], [6.871, 7.102, 18.131], [1.931, 3.773, 23.377], [9.626, 10.775, 23.318], [4.327, 2.019, 21.369], [2.978, 2.708, 17.516], [3.648, 9.988, 15.829], [10.015, 1.583, 15.263], [8.333, 2.021, 22.946], [10.993, 10.775, 21.843], [4.375, 3.768, 23.326], [6.838, 0.498, 18.03], [9.535, 1.753, 19.262], [6.855, 5.524, 21.556], [7.186, 3.776, 23.371], [1.934, 7.27, 23.371], [4.392, 9.145, 14.28], [9.626, 3.774, 23.311], [8.168, 9.035, 15.663], [4.327, 5.518, 21.37], [3.731, 6.183, 15.775], [1.609, 2.024, 21.561], [7.187, 7.274, 23.37], [8.224, 10.659, 19.524], [4.548, 4.199, 15.542], [8.046, 6.931, 16.321], [3.846, 1.252, 15.142], [8.268, 2.087, 15.248], [1.573, 7.176, 18.286], [9.918, 8.802, 14.883], [3.293, 2.821, 15.695], [5.969, 4.168, 13.663], [7.71, 2.641, 13.609], [10.272, 5.226, 17.494], [9.069, 5.385, 15.98], [5.211, 6.7, 14.569], [6.291, 3.802, 17.446], [10.78, 8.231, 17.58], [9.621, 10.436, 17.328], [2.993, 0.376, 19.211], [1.589, 3.618, 15.597], [0.873, 8.682, 15.883], [8.682, 2.229, 12.141], [7.453, 9.01, 17.646]]}, "run_times": ["melt and quench of 2 cells with the learned potential PET-MAD, 64 runs (164 atoms): 3,142 to 5,667 s each on 4 vCPUs (AMD EPYC).", "r²SCAN relaxation in VASP, 128 runs (164 atoms): 1,102 to 7,473 s each on 16 vCPUs (AMD EPYC, Intel Xeon).", "HSE06 single point in VASP, 4 runs (164 atoms): 1,458 to 1,995 s each on 16 vCPUs (AMD EPYC, Intel Xeon)."]}